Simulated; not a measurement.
{"formula": "Ni2HfAl", "space_group": "Fm-3m", "property": "magnetic order and moments", "units": {"net spin moment": "μB per formula unit", "spin moment of Ni": "μB"}, "notes": ["An atom's calculated moment is the spin within a sphere whose radius is about 0.4 of its shortest bond. That isn't what is measured: in an ionic crystal it leaves out part of the ion's spin, a tenth in one test. So no difference from a measured moment is worked out.", "A ground state's magnetic order is among collinear orders.", "A ground state's net spin moment is of the spins alone.", "A ground state's spin moment of Ni is of the spin within an atomic sphere.", "A hybrid's magnetic order is among a few collinear orders from r²SCAN's search.", "The starting structure is a calculated one from the Materials Project, with 4 atoms in the primitive cell.", "Each ground state has the lowest of a few collinear magnetic orders, which needn't be the real crystal's.", "A method without structure_from relaxed the crystal itself. Its time sums all of its runs on this crystal, with any search of magnetic orders. A method with structure_from starts from that ground state, whose runs its time leaves out, and so does one with relaxed_again_from, which then relaxes the crystal by its own method. Runs on elements and free atoms, which many crystals share, are mostly left out too. Machines differ, so like runs' times can differ severalfold. K-points are counted before symmetry."], "calculated": {"the local density approximation": [{"method": "LDA", "program": "our DFT code", "values": {"magnetic order": "none", "net spin moment": 0.0, "spin moment of Ni": 0.0}, "vCPU_hours": 0.092, "longest_run": "Our DFT code, LDA single point (8 atoms, 432 k-points, spin-polarised, light settings): 8 s on 4 vCPUs (AMD EPYC)"}], "GGAs": [{"method": "AM05", "program": "VASP 6.6.1", "values": {"magnetic order": "none", "net spin moment": 0.0, "spin moment of Ni": 0.0}}, {"method": "BLYP", "program": "our DFT code", "values": {"magnetic order": "none", "net spin moment": 0.0, "spin moment of Ni": 0.0}, "vCPU_hours": 0.088, "longest_run": "Our DFT code, BLYP relaxation (4 atoms, 15×15×15 k-mesh, 4 steps): 7 s on 4 vCPUs (AMD EPYC)"}, {"method": "PBE", "program": "VASP 6.6.1", "values": {"magnetic order": "none", "net spin moment": 0.0, "spin moment of Ni": 0.0}}, {"method": "PBE", "program": "our DFT code", "values": {"magnetic order": "none", "net spin moment": 0.0, "spin moment of Ni": 0.0}, "vCPU_hours": 0.088, "longest_run": "Our DFT code, PBE relaxation (4 atoms, 16×16×16 k-mesh, 4 steps): 7 s on 4 vCPUs (AMD EPYC)"}, {"method": "PBEsol", "program": "our DFT code", "values": {"magnetic order": "none", "net spin moment": 0.0, "spin moment of Ni": 0.0}, "vCPU_hours": 0.083, "longest_run": "Our DFT code, PBEsol relaxation (4 atoms, 16×16×16 k-mesh, 4 steps): 7 s on 4 vCPUs (AMD EPYC)"}, {"method": "PBEsol", "program": "VASP 6.6.1", "values": {"magnetic order": "none", "net spin moment": 0.0, "spin moment of Ni": 0.0}}, {"method": "revPBE", "program": "our DFT code", "values": {"magnetic order": "none", "net spin moment": 0.0, "spin moment of Ni": 0.0}, "vCPU_hours": 0.087, "longest_run": "Our DFT code, revPBE relaxation (4 atoms, 15×15×15 k-mesh, 4 steps): 7 s on 4 vCPUs (AMD EPYC)"}, {"method": "RPBE", "program": "our DFT code", "values": {"magnetic order": "none", "net spin moment": 0.0, "spin moment of Ni": 0.0}, "vCPU_hours": 0.09, "longest_run": "Our DFT code, RPBE relaxation (4 atoms, 15×15×15 k-mesh, 4 steps): 7 s on 4 vCPUs (AMD EPYC)"}], "GGAs with dispersion forces": [{"method": "BEEF-vdW", "program": "VASP 6.6.1", "values": {"magnetic order": "none", "net spin moment": 0.0, "spin moment of Ni": 0.0}}, {"method": "optB86b-vdW", "program": "VASP 6.6.1", "values": {"magnetic order": "none", "net spin moment": 0.0, "spin moment of Ni": 0.0}}, {"method": "optB88-vdW", "program": "VASP 6.6.1", "values": {"magnetic order": "none", "net spin moment": 0.0, "spin moment of Ni": 0.0}}, {"method": "PBE+D3", "program": "our DFT code", "values": {"magnetic order": "none", "net spin moment": 0.0, "spin moment of Ni": 0.0}, "vCPU_hours": 0.098, "longest_run": "Our DFT code, PBE+D3 relaxation (4 atoms, 16×16×16 k-mesh, 4 steps): 8 s on 4 vCPUs (AMD EPYC)"}, {"method": "rev-vdW-DF2", "program": "VASP 6.6.1", "values": {"magnetic order": "none", "net spin moment": 0.0, "spin moment of Ni": 0.0}}, {"method": "revPBE+D3", "program": "our DFT code", "values": {"magnetic order": "none", "net spin moment": 0.0, "spin moment of Ni": 0.0}, "vCPU_hours": 0.1, "longest_run": "Our DFT code, revPBE+D3 single point (8 atoms, 432 k-points, spin-polarised, light settings): 8 s on 4 vCPUs (AMD EPYC)"}, {"method": "rVV10", "program": "VASP 6.6.1", "values": {"magnetic order": "none", "net spin moment": 0.0, "spin moment of Ni": 0.0}}, {"method": "vdW-DF-cx", "program": "VASP 6.6.1", "values": {"magnetic order": "none", "net spin moment": 0.0, "spin moment of Ni": 0.0}}, {"method": "vdW-DF2", "program": "VASP 6.6.1", "values": {"magnetic order": "none", "net spin moment": 0.0, "spin moment of Ni": 0.0}}, {"method": "vdW-DF3-opt2", "program": "VASP 6.6.1", "values": {"magnetic order": "none", "net spin moment": 0.0, "spin moment of Ni": 0.0}}], "meta-GGAs": [{"method": "LAK", "program": "VASP 6.6.1", "qualified_as": {"net spin moment": "in its own antiferromagnetic order"}, "values": {"magnetic order": "antiferromagnetic", "net spin moment": 0.0, "spin moment of Ni": 0.55}}, {"method": "MS2", "program": "VASP 6.6.1", "values": {"magnetic order": "none", "net spin moment": 0.0, "spin moment of Ni": 0.0}}, {"method": "OFR2", "program": "VASP 6.6.1", "values": {"magnetic order": "none", "net spin moment": 0.0, "spin moment of Ni": 0.0}}, {"method": "revTPSS", "program": "VASP 6.6.1", "values": {"magnetic order": "none", "net spin moment": 0.0, "spin moment of Ni": 0.0}}, {"method": "r²SCAN", "program": "our DFT code", "values": {"magnetic order": "none", "net spin moment": 0.0, "spin moment of Ni": 0.0}, "vCPU_hours": 0.14, "longest_run": "Our DFT code, r²SCAN single point (8 atoms, 256 k-points, spin-polarised, light settings): 17 s on 4 vCPUs (AMD EPYC 7R43)"}, {"method": "r²SCAN", "program": "VASP 6.6.1", "values": {"magnetic order": "none", "net spin moment": 0.0, "spin moment of Ni": 0.0}}, {"method": "r²SCAN", "program": "ABINIT 10.8.3", "values": {"magnetic order": "none", "net spin moment": 0.0, "spin moment of Ni": 0.0}}, {"method": "r²SCAN+D3", "program": "our DFT code", "values": {"magnetic order": "none", "net spin moment": 0.0, "spin moment of Ni": 0.0}, "vCPU_hours": 0.11, "longest_run": "Our DFT code, r²SCAN+D3 relaxation (4 atoms, 16×16×16 k-mesh, 4 steps): 9 s on 4 vCPUs (AMD EPYC)"}, {"method": "r²SCAN+D4", "program": "our DFT code", "values": {"magnetic order": "none", "net spin moment": 0.0, "spin moment of Ni": 0.0}, "vCPU_hours": 0.11, "longest_run": "Our DFT code, r²SCAN+D4 relaxation (4 atoms, 16×16×16 k-mesh, 4 steps): 10 s on 4 vCPUs (AMD EPYC)"}, {"method": "r²SCAN+rVV10", "program": "our DFT code", "values": {"magnetic order": "none", "net spin moment": 0.0, "spin moment of Ni": 0.0}, "vCPU_hours": 0.14, "longest_run": "Our DFT code, r²SCAN+rVV10 single point (8 atoms, 256 k-points, spin-polarised, light settings): 9 s on 4 vCPUs (AMD EPYC)"}, {"method": "r²SCAN-L", "program": "VASP 6.6.1", "caution": "Some of these results are doubtful; see the notes after them.", "values": {"magnetic order": "none", "net spin moment": 0.0, "spin moment of Ni": 0.0}, "notes_on_the_results": {"notes": ["No lower state came from starting with parallel or opposed spins. But a rougher run with a net moment of 1 μB held in the primitive cell lay 10.6 meV per atom lower, so a state with moments probably lies lower."]}}], "hybrid functionals": [{"method": "B3LYP", "program": "our DFT code", "values": {"magnetic order": "none", "net spin moment": 0.0, "spin moment of Ni": 0.0}, "vCPU_hours": 1.4, "longest_run": "Our DFT code, B3LYP relaxation (4 atoms, 432 k-points, 4 steps): 98 s on 16 vCPUs (AMD EPYC)"}, {"method": "HSE06", "program": "our DFT code", "qualified_as": {"magnetic order": "its energy against the other sort of order wasn't established"}, "values": {"magnetic order": "ferromagnetic", "net spin moment": 0.61, "spin moment of Ni": 0.26}, "vCPU_hours": 3.3, "longest_run": "Our DFT code, HSE06 single point (4 atoms, 432 k-points, spin-polarised): 4.6 min on 16 vCPUs (Intel Xeon)"}, {"method": "HSE06+D3", "program": "our DFT code", "qualified_as": {"magnetic order": "its energy against the other sort of order wasn't established"}, "values": {"magnetic order": "ferromagnetic", "net spin moment": 0.6, "spin moment of Ni": 0.25}, "vCPU_hours": 2.2, "longest_run": "Our DFT code, HSE06+D3 relaxation (4 atoms, 432 k-points, spin-polarised, 4 steps): 2.4 min on 16 vCPUs (AMD EPYC)"}, {"method": "HSEsol", "program": "our DFT code", "qualified_as": {"magnetic order": "its energy against the other sort of order wasn't established"}, "values": {"magnetic order": "ferromagnetic", "net spin moment": 0.6, "spin moment of Ni": 0.25}, "vCPU_hours": 3.7, "longest_run": "Our DFT code, HSEsol relaxation (4 atoms, 432 k-points, spin-polarised, 4 steps): 8.3 min on 16 vCPUs (Intel Xeon)"}, {"method": "PBE0", "program": "our DFT code", "values": {"magnetic order": "none", "net spin moment": 0.0, "spin moment of Ni": 0.0}, "vCPU_hours": 1.8, "longest_run": "Our DFT code, PBE0 single point (4 atoms, 432 k-points, spin-polarised): 3.7 min on 16 vCPUs (Intel Xeon)"}, {"method": "r²SCAN0", "program": "our DFT code", "values": {"magnetic order": "none", "net spin moment": 0.0, "spin moment of Ni": 0.0}, "vCPU_hours": 1.5, "longest_run": "Our DFT code, r²SCAN0 single point (4 atoms, 432 k-points, spin-polarised): 2.1 min on 16 vCPUs (AMD EPYC)"}, {"method": "r²SCANh", "program": "our DFT code", "values": {"magnetic order": "none", "net spin moment": 0.0, "spin moment of Ni": 0.0}, "vCPU_hours": 1.5, "longest_run": "Our DFT code, r²SCANh relaxation (4 atoms, 432 k-points, 4 steps): 2.4 min on 16 vCPUs (AMD EPYC)"}]}, "without_a_value": [{"methods": ["PBE+U in our DFT code"], "why": "Our set-up doesn't run it: PBE+U's Hubbard U and elements' energies were fitted to oxides, and don't hold in an alloy."}, {"methods": ["SCAN in VASP"], "why": "Our set-up doesn't run it."}]}